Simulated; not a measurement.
{"formula": "Ti2Co2Ni", "space_group": "Cmcm", "property": "magnetic ground state among collinear orders", "method": {"name": "r²SCAN", "program": "dft", "known_error": "On metals of V to Ni other than oxides and halides in our tests, it told rightly whether a magnet has a net moment or is an antiferromagnet in 82 of 96, made strong magnets' net moments 14% too large on average, and gave moments to 13 of 22 that have no magnetic order. Its competing phases and elements may have used any of our builds. Put on one zero, their energies agreed within 0.13 meV per atom in nine of ten, but about one magnetic run in fifty ended in another state."}, "notes": ["The moments are spins alone, and a site's is that within a sphere whose radius is about 0.4 of its atom's shortest bond.", "A label such as Ti1 counts that element's sites, in the structure's order.", "Moments that are too large can reverse the polarisation's sign, as they do in iron.", "r²SCAN puts the magnetic metals Cr, Fe and Co too low in energy beside many of their compounds, so one that has been made can seem unstable, most of all where that element is among its competing phases.", "In our tests r²SCAN made most magnetic metals' net moments too large, a few by over half. A weak moment can be several times too large, and even a large one may not be real."], "caution": "Some of these results are doubtful; see the notes after them.", "structure": {"cell": {"a": 3.011, "b": 20.699, "c": 4.099}, "sites": [["Ti", "4c", 0, 0.0509, 0.25], ["Ti", "4c", 0, 0.8427, 0.25], ["Co", "4c", 0, 0.2502, 0.25], ["Co", "4c", 0, 0.4464, 0.25], ["Ni", "4c", 0, 0.6477, 0.25]], "relaxed_in": "r²SCAN", "starting_structure": "a calculated one from the Alexandria database"}, "values": {"magnetic_order": "ferrimagnetic", "kind_of_order_is_decided_in_this_method": true, "net_moment_μB_per_formula_unit": 0.32, "magnetisation_T": 0.058, "site_moments_μB": {"Ti1": 0.2, "Ti2": -0.19, "Co1": 1.68, "Co2": -1.4, "Ni": -0.04}, "spin_polarisation_at_fermi_level_percent": -42, "list_of_orders": [{"order": "the ground state's order (spins opposed in none of the Co1–Co1 pairs at 2.54 Å, none of the Co2–Co2 pairs at 3.03 Å and all of the Co1–Co2 pairs at 4.07 Å)", "energy_meV_per_magnetic_atom": -7.6}, {"order": "parallel spins", "energy_meV_per_magnetic_atom": 0}, {"order": "spins opposed in none of the Co1–Co1 pairs at 2.54 Å, half of the Co2–Co2 pairs at 3.03 Å and all of the Co1–Co2 pairs at 4.07 Å", "energy_meV_per_magnetic_atom": 47}, {"order": "spins opposed in all of the Co1–Co1 pairs at 2.54 Å, none of the Co2–Co2 pairs at 3.03 Å and none of the Co1–Co2 pairs at 4.07 Å", "energy_meV_per_magnetic_atom": 158}]}, "ground_state": {"method": "r²SCAN", "program": "dft", "energy_above_hull_meV_per_atom": 94}, "notes_on_the_results": {"notes": ["By their coarse meshes of k-points, the list's energies can be several meV off.", "The polarisation is averaged over about 0.1 eV, and is negative since it favours the minority spin.", "Spins are parallel out to 3.02 Å, and opposed in all of the Co1–Co2 pairs at 4.06 Å and in none of the Co1–Co1 pairs at 4.10 Å.", "This is the lowest state found from 27 collinear starts. The list's distances and energies, per Co, are from rougher runs with fewer k-points, on the structure relaxed from parallel spins. With the two compared states relaxed and with the full k-points, this state lies 9.0 meV per Co below parallel spins. The list leaves out further states, from +49 up."]}}